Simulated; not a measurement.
{"formula": "Cd5OS4", "space_group": "I-4m2", "property": "point defect", "of": {"defect": "Cd vacancy", "site": ["Cd", "4e", 0, 0, 0.2165]}, "method": {"name": "HSE06 supercell at one k-point, with the atoms held where r²SCAN left them after a search in PBEsol, and corrected for its size", "program": "VASP 6.6.1, with our DFT code for the band gap and the permittivities, our DFT code for the step to the valence-band top, and pydefect 0.10.1 for the correction", "known_error": "This sort of defect wasn't checked systematically, but donors' levels deeper than 0.1 eV were 0.3 eV from measured ones on average, and anion vacancies' 0.5 eV; it binds localised holes less deeply than our study in r²SCAN, by up to 2 eV in the widest gaps. Any check of this hybrid's levels against measurement, here or in the notes, used r²SCAN's step from the supercell's highest filled level to the valence-band top. None was repeated with the hybrid's own step, which is used here. That step is calculated in our DFT code, and is taken to be the same in VASP."}, "notes": ["At a charge of 0 or above, the vacancy's holes can bond the anions around it in many ways. So further starting structures brought those anions together, or moved one towards the empty site. The most promising new structures, if any, were also relaxed in r²SCAN, and count where it finds them clearly lower. A still lower one isn't ruled out.", "Only the nearest neighbours are listed, so longer bonds may be left out.", "The remaining notes are on the crystal's structure and ground state.", "The gap of an oxide of Zn, Cd, In or tetravalent Sn in r²SCAN is often half the real one."], "caution": "Some of these results are doubtful; see the notes after them.", "values": {"host_band_gap_eV": 1.74, "stable_charges": [4, 3, 2, -2], "further_charges_may_be_stable": true, "transition_levels": [{"charges": "+4/+3", "above_valence_band_eV": 0.85, "below_conduction_band_eV": 0.9}, {"charges": "+3/+2", "above_valence_band_eV": 0.92, "below_conduction_band_eV": 0.83}, {"charges": "+2/-2", "above_valence_band_eV": 1.33, "below_conduction_band_eV": 0.41}]}, "structure": {"cell": {"a": 4.093, "c": 27.639}, "sites": [["Cd", "2a", 0, 0, 0], ["Cd", "4e", 0, 0, 0.2165], ["Cd", "4e", 0, 0, 0.3913], ["O", "2c", 0, 0.5, 0.25], ["S", "4f", 0, 0.5, 0.0543], ["S", "4f", 0, 0.5, 0.6627]], "relaxed_in": "r²SCAN", "starting_structure": "a calculated one, made by putting other elements into a structure from the Materials Project or the Crystallography Open Database and relaxing it with the learned potential PET-OMat"}, "ground_state": {"method": "r²SCAN", "program": "our DFT code", "energy_above_hull_meV_per_atom": 48, "magnetic_order": "none"}, "notes_on_the_results": {"notes": ["Charges from +4 to −2 were calculated, in a supercell of 90 atoms whose images lie 12.3 Å apart. There, at one mean-value k-point, away from Γ, VASP relaxed 35 defect structures with PBEsol, and then, with r²SCAN, the best at each charge that the defect held. A relaxation stops, often at its first step in the second functional, once it is predicted to gain under 4 meV more in the first or 8 meV in the second, and that gain is counted. One that runs out of steps may have up to 50 meV left. The size correction (after Kumagai and Oba) uses a static permittivity of 9.7 to 10.2 by axis. Of three sites it is on the one that is lowest at a charge of −2, by 0.06 and 0.08 eV in PBEsol. Its other charges were started only there, and on another site its levels may differ.", "VASP then ran HSE06 on seven of the defect's structures and on the perfect cell, with the atoms held. Those are the states that were stable in r²SCAN or might become so, and the hybrid hasn't tested any other charge. The valence-band top is the perfect cell's highest level, moved by HSE06's own step from its k-point to the true top, and the gap of 1.7 eV is HSE06's by our DFT code. The step from the perfect cell's highest filled level to the valence-band top is 0.10 eV, by two HSE06 runs in our DFT code on r²SCAN's structures: the perfect supercell at its one k-point, and the crystal's own cell on a k-mesh. Having only one k-point shifts that level, usually downwards through the exact exchange, and counting the step from it cancels that error.", "A hybrid can put a charge's structures and spins in another order than r²SCAN does, and tends to favour bonds between anions. So any other one that r²SCAN had relaxed was to be repeated too, if by r²SCAN's differences of energy it would come within 0.2 eV of being stable in HSE06, or within 0.8 eV where it has more such bonds than r²SCAN's choice. None came so near.", "As the Fermi level rises through the gap, the defect's charge goes from +4 to +3, then +2, then −2. (+4/+3) lies 0.85 eV above the valence-band top and 0.90 eV below the conduction-band bottom. (+3/+2) lies 0.92 eV above the valence-band top and 0.83 eV below the conduction-band bottom. (+2/−2) lies 1.33 eV above the valence-band top and 0.41 eV below the conduction-band bottom. It takes more than one electron at once (negative U), and there the charge +1 lies 0.32 eV higher by a hydrogen-like estimate, 0 lies 0.03 eV higher and −1 lies 0.34 eV higher.", "At a charge of −2, its 2 nearest O (at first 2.25 Å away) move about 0.35 Å outwards, and its 2 nearest S (at first 2.53 Å away) move about 0.3 Å inwards. At a charge of +2, one S atom nearby moves 1.6 Å towards the site, and then has 2 O at 1.55 to 1.62 Å. At a charge of +3, with one unpaired electron and 88% of the atoms' spin on one S and two O, one S atom nearby moves 1.6 Å towards the site, and then has 2 O at 1.50 to 1.54 Å. At a charge of +4, one S atom nearby moves 2.7 Å, into the empty site, and then has 2 O at 1.49 to 1.52 Å.", "At a charge of +3, HSE06 leaves a force of 1.1 eV/Å, net of any in the perfect cell, on an atom, so that state might gain up to some tenths of an eV by relaxing. With self-interaction taken out, the study in r²SCAN traps a hole 1.25 eV from the valence-band top, at a charge of −1. Methods can differ by half an eV or more on such a carrier, even on one structure.", "The charge +3 is stable by only 0.04 eV, which is within this method's error, so it may not be stable at all."]}, "run_times": {"this_property": ["Our DFT code, r²SCAN single point (10 atoms, 49 k-points): 9 s on 4 vCPUs (AMD EPYC).", "Our DFT code, HSE06 single point with band energies (10 atoms, 81 k-points, bands at 1 k-point): 65 s on 16 vCPUs (AMD EPYC).", "Our DFT code, r²SCAN single point with band energies (10 atoms, 147 k-points, bands at 4 k-points): 14 s on 4 vCPUs (AMD EPYC).", "Our DFT code, r²SCAN DFPT Γ-point phonons, permittivity and Born charges with their ground state (10 atoms, 128 k-points, further k-points of its own for the field's response): 92 s on 16 vCPUs (AMD EPYC).", "pydefect, finite-size charge corrections, 47 runs: 2 to 6 s each on 4 vCPUs, summing to 2.2 min.", "Our DFT code, HSE06 single point of the perfect supercell for the step to the valence-band top (90 atoms, 1 k-point): 2.4 min on 16 vCPUs (Intel Xeon).", "Our DFT code, HSE06 single point with band edges for the step to the valence-band top (10 atoms, 72 k-points): 71 s on 16 vCPUs (Intel Xeon).", "Its runs, timed or not, include those on the perfect crystal, and the semilocal search for the defect's structures."]}}